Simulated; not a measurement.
{"formula": "V3Se2S2", "space_group": "C2/m", "property": "relaxed structure and formation energy", "method": {"name": "r²SCAN", "program": "dft", "known_error": "On magnetic metals in our tests, it missed measured formation enthalpies by 0.08 eV per atom and volumes by 2% on average. Its competing phases and elements may have used any of our builds. Put on one zero, their energies agreed within 0.13 meV per atom in nine of ten, but about one magnetic run in fifty ended in another state."}, "notes": ["A learned potential took the relaxation's first steps, and DFT finished it. No distortion of lower symmetry was looked for, except any that an order of spins or orbitals brings, so the crystal may be unstable against one.", "The hull is built from a list of measured and predicted phases of these elements, in the same method. Most of those were relaxed by a learned potential and then loosely by DFT, which in a few left the potential's cell as it was.", "In our tests the cohesive energies of 22 transition metals missed by 0.4 eV per atom on average, and a compound carries its elements' errors in proportion.", "A label such as V1 counts that element's sites, in the structure's order.", "The formation energy is relative to bcc V, trigonal Se and orthorhombic S₈.", "Our list of phases has no other structure of this formula, so none was compared.", "r²SCAN can give a metal moments that are too large, or that the real one lacks, and can choose the wrong order.", "r²SCAN's large moments on V made several metals' volumes over 5% too large in our tests."], "caution": "Some of these results are doubtful; see the notes after them.", "values": {"formation_energy_eV_per_atom": -1.181, "energy_above_hull_meV_per_atom": 0, "cohesive_energy_eV_per_atom": 4.75, "band_gap_eV": 0.0, "states_at_fermi_level_per_eV_per_atom": 0.06, "unenhanced_sommerfeld_coefficient_mJ_per_K2_per_mol_of_atoms": 0.14, "density_g_per_cm3": 4.89, "volume_Å3_per_atom": 18.2, "magnetic_order": "antiferromagnetic", "kind_of_order_is_decided_in_this_method": true, "net_moment_μB_per_formula_unit": 0.0, "dimensions_of_bonding": 3, "is_polar": false, "nearest_neighbours_Å": {"V–S": 2.37, "V–Se": 2.58}, "neighbours": {"V1": "2 S at 2.42 Å, 4 Se at 2.58 Å and 2 V at 3.04 Å [VS₂Se₄ octahedron, angles 87 to 93°]", "V2": "3 S (1 at 2.37 and 2 at 2.40 Å), 3 Se (2 at 2.64 and 1 at 2.65 Å) and 3 V (1 at 3.04 and 2 at 3.11 Å) [VS₃Se₃ octahedron, angles 80 to 99°]", "Se": "5 V (2 at 2.58, 2 at 2.64 and 1 at 2.65 Å)", "S": "4 V (1 at 2.37, 2 at 2.40 and 1 at 2.42 Å)"}, "lowest_mixture_of_other_formulas": [{"formula": "V3S4", "space_group": "C2/m", "share_of_atoms": 0.5, "formation_energy_eV_per_atom": -1.304, "structure_is_from": "the Materials Project"}, {"formula": "V3Se4", "space_group": "C2/m", "share_of_atoms": 0.5, "formation_energy_eV_per_atom": -1.047, "structure_is_from": "the Materials Project"}], "energy_above_that_mixture_meV_per_atom": -5}, "structure": {"cell": {"a": 13.225, "b": 3.537, "c": 6.189, "beta": 118.33}, "sites": [["V", "2a", 0, 0, 0], ["V", "4i", 0.26, 0, 0.3044], ["Se", "4i", 0.3663, 0, 0.0339], ["S", "4i", 0.1204, 0, 0.4414]], "relaxed_in": "r²SCAN", "before_relaxation": {"source": "a calculated one from the Alexandria database", "space_group": "C2/m", "cell": {"a": 13.145, "b": 3.349, "c": 6.054, "beta": 117.22}, "sites": [["V", "2a", 0, 0, 0], ["V", "4i", 0.2583, 0, 0.3305], ["Se", "4i", 0.3606, 0, 0.0306], ["S", "4i", 0.1131, 0, 0.4436]]}}, "notes_on_the_results": {"notes": ["The states at the Fermi level are averaged over about 0.1 eV. Its bands overlap so little that this average may be what gives it most of them, so they and the Sommerfeld coefficient are only rough.", "Through its 4 Se and 2 S, V1 shares faces with 2 V, edges with 2 V, and corners with 12 V (V–S/Se–V 126 to 130°). Through its 3 Se and 3 S, V2 shares a face with 1 V, edges with 6 V, and corners with 6 V (V–S/Se–V 126 to 130°).", "In its magnetic order, a distortion strains the crystal by up to 0.9% and shifts atoms by up to 0.03 Å, which is averaged out in the structure that is given. Before that averaging, V2 has 3 S (2 at 2.37 and 1 at 2.42 Å).", "Any gap is under 0.05 eV, as the valence and conduction bands touch or nearly do.", "Its bands, in r²SCAN, touch or overlap only slightly, and that functional can close a real gap."]}, "run_times": {"relaxation_and_ground_state": ["The learned potential PET-OMat, first guess at the structure, which DFT may not use (7 atoms): 8 s on 4 vCPUs (Intel Xeon).", "r²SCAN single point, 2 runs (7 atoms): 13 s (80 k-points, spin-polarised) and 20 s (384 k-points, light settings) on 4 vCPUs (AMD EPYC).", "r²SCAN single point, 35 runs (spin-polarised): from 6 s (7 atoms, 384 k-points, light settings) to 41 s (14 atoms, 384 k-points) on 16 vCPUs (AMD EPYC), summing to 9.8 min.", "r²SCAN relaxation, 7 runs (spin-polarised): from 15 s (7 atoms, 384 k-points, 2 steps) to 89 s (14 atoms, 6×6×6 k-mesh, 9 steps) on 16 vCPUs (AMD EPYC), summing to 4.4 min.", "r²SCAN single point with band energies, 2 runs (14 atoms, 384 k-points, spin-polarised): 31 s (bands at 29 k-points) and 83 s (bands at 484 k-points) on 16 vCPUs (AMD EPYC).", "Together these used 4.3 vCPU-hours."]}}